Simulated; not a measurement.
{"formula": "Na2InGaO4", "space_group": "P2/m", "property": "electric field gradients and quadrupole couplings", "method": {"name": "r²SCAN", "program": "dft", "known_error": "In our tests on 74 crystals, 83 quadrupole couplings of various elements lay typically 10% from the measured ones, and within 25% four times in five, though small ones can be far off."}, "notes": ["The gradients are for atoms at rest. Vzz is the tensor's principal value of largest size. A coupling is the size of eQVzz/h, for the isotope's tabulated quadrupole moment Q (Stone, IAEA, INDC(NDS)-0833, 2021). A site's number counts its element's sites in the structure's order.", "Spin–orbit coupling is left out, which can move the gradients at and beside In. In our tests it moved some heavy elements' by next to nothing, and Bi's in Bi₂Se₃ by over half.", "The remaining notes are on the crystal's structure and ground state.", "The gap in r²SCAN is typically 20 to 30% too narrow, by our tests."], "values": {"sites": {"Na1": {"Vzz_1e21_V_per_m2": -0.69, "asymmetry": 0.01, "isotope": "23Na", "quadrupole_coupling_size_MHz": 1.72, "highest_NQR_line_MHz": 0.862}, "Na2": {"Vzz_1e21_V_per_m2": -1.13, "asymmetry": 0.4, "isotope": "23Na", "quadrupole_coupling_size_MHz": 2.83, "highest_NQR_line_MHz": 1.46}, "In": {"Vzz_1e21_V_per_m2": 5.86, "asymmetry": 0.63, "isotope": "115In", "quadrupole_coupling_size_MHz": 109, "highest_NQR_line_MHz": 17.6}, "Ga": {"Vzz_1e21_V_per_m2": 2.8, "asymmetry": 0.56, "Vzz_axis": "at 81° to its shortest bond (to O)", "isotope": "69Ga", "quadrupole_coupling_size_MHz": 11.6, "highest_NQR_line_MHz": 6.08}, "O1": {"Vzz_1e21_V_per_m2": 2.77, "asymmetry": 0.49, "isotope": "17O", "quadrupole_coupling_size_MHz": 1.72, "highest_NQR_line_MHz": 0.494}, "O2": {"Vzz_1e21_V_per_m2": -3.2, "asymmetry": 0.7, "isotope": "17O", "quadrupole_coupling_size_MHz": 1.98, "highest_NQR_line_MHz": 0.55}}}, "structure": {"cell": {"a": 5.4, "b": 3.116, "c": 5.669, "beta": 108.4}, "sites": [["Na", "1a", 0, 0, 0], ["Na", "1e", 0.5, 0.5, 0], ["In", "1f", 0, 0.5, 0.5], ["Ga", "1g", 0.5, 0, 0.5], ["O", "2m", 0.2563, 0, 0.708], ["O", "2n", 0.2805, 0.5, 0.2966]], "relaxed_in": "r²SCAN", "starting_structure": "a calculated one from the Alexandria database"}, "ground_state": {"method": "r²SCAN", "program": "dft", "energy_above_hull_meV_per_atom": 42, "magnetic_order": "none"}, "notes_on_the_results": {"notes": ["By Löwdin's projections, Ga's p orbital along the axis of Vzz holds 0.45 electrons, and the two across it 0.44 each on average. These counts move charge from anions to cations, so they compare only between sites with like neighbours, and to about 0.03 electron. In our tests an imbalance of under 0.2 electron followed the gradient poorly."]}, "run_times": {"this_property": ["r²SCAN single point with electric field gradients (8 atoms, 420 k-points): 14 s on 4 vCPUs (Intel Xeon).", "r²SCAN single point (8 atoms, 420 k-points): 27 s on 4 vCPUs (Intel Xeon).", "Together these used 2.7 vCPU-minutes."]}}